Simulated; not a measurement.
{"formula": "Yb2CuGe6", "space_group": "Amm2", "property": "electric field gradients and quadrupole couplings", "method": {"name": "r²SCAN", "program": "dft", "known_error": "In our tests on 74 crystals, 83 quadrupole couplings of various elements lay typically 10% from the measured ones, and within 25% four times in five, though small ones can be far off."}, "notes": ["The gradients are for atoms at rest. Vzz is the tensor's principal value of largest size. A coupling is the size of eQVzz/h, for the isotope's tabulated quadrupole moment Q (Stone, IAEA, INDC(NDS)-0833, 2021). A site's number counts its element's sites in the structure's order.", "Spin–orbit coupling is left out, which can move the gradients at and beside Yb. In our tests it moved some heavy elements' by next to nothing, and Bi's in Bi₂Se₃ by over half.", "The remaining notes are on the crystal's structure and ground state.", "A real form can lie above another if it is made at high pressure or temperature. DFT can also misrank two forms, as r²SCAN puts rutile above anatase, and hcp Co above bcc.", "r²SCAN binds trivalent Yb too weakly, by about 0.6 eV for each Yb atom beyond its usual error, and divalent YbCl₂ by 0.4, in our tests against measurement. It also puts Yb's filled 4f levels too high, which narrows the gap of a compound of divalent Yb or closes it."], "caution": "Some of these results are doubtful; see the notes after them.", "values": {"sites": {"Yb1": {"Vzz_1e21_V_per_m2": null}, "Yb2": {"Vzz_1e21_V_per_m2": null}, "Cu": {"Vzz_1e21_V_per_m2": -2.41, "asymmetry": 0.06, "Vzz_axis": "along c (towards a neighbouring Ge)", "isotope": "63Cu", "quadrupole_coupling_size_MHz": 12.8, "highest_NQR_line_MHz": 6.4}, "Ge1": {"Vzz_1e21_V_per_m2": -10.1, "asymmetry": 0.55, "isotope": "73Ge", "quadrupole_coupling_size_MHz": 47.9, "highest_NQR_line_MHz": 7.79}, "Ge2": {"Vzz_1e21_V_per_m2": -7.0, "asymmetry": 0.82, "isotope": "73Ge", "quadrupole_coupling_size_MHz": 33.2, "highest_NQR_line_MHz": 5.22}, "Ge3": {"Vzz_1e21_V_per_m2": 9.2, "asymmetry": 1.0, "isotope": "73Ge", "quadrupole_coupling_size_MHz": 43.6, "highest_NQR_line_MHz": 6.65}, "Ge4": {"Vzz_1e21_V_per_m2": -6.65, "asymmetry": 0.96, "isotope": "73Ge", "quadrupole_coupling_size_MHz": 31.5, "highest_NQR_line_MHz": 4.84}, "Ge5": {"Vzz_1e21_V_per_m2": 4.75, "asymmetry": 0.61, "isotope": "73Ge", "quadrupole_coupling_size_MHz": 22.5, "highest_NQR_line_MHz": 3.64}, "Ge6": {"Vzz_1e21_V_per_m2": -8.75, "asymmetry": 0.19, "isotope": "73Ge", "quadrupole_coupling_size_MHz": 41.5, "highest_NQR_line_MHz": 6.89}}}, "structure": {"cell": {"a": 4.074, "b": 3.983, "c": 21.533}, "sites": [["Yb", "2a", 0, 0, 0], ["Yb", "2a", 0, 0, 0.3354], ["Cu", "2b", 0.5, 0, 0.5562], ["Ge", "2a", 0, 0, 0.6164], ["Ge", "2a", 0, 0, 0.7312], ["Ge", "2b", 0.5, 0, 0.1176], ["Ge", "2b", 0.5, 0, 0.2328], ["Ge", "2b", 0.5, 0, 0.4477], ["Ge", "2b", 0.5, 0, 0.8781]], "relaxed_in": "r²SCAN", "starting_structure": "a calculated one from the Materials Project"}, "ground_state": {"method": "r²SCAN", "program": "dft", "energy_above_hull_meV_per_atom": 68, "magnetic_order": "none"}, "notes_on_the_results": {"notes": ["In 10²¹ V/m², Vzz comes out as +4.9 (asymmetry 0.81) at Yb1 and −3.85 (asymmetry 0.78) at Yb2. That isn't given as a value, since the f shell may be partly filled, and this calculation can't be relied on for which of its orbitals are filled.", "By Löwdin's projections, Cu's d orbitals hold 9.66 electrons, and dxy + dx²−y² − (dxz + dyz)/2 − dz² is −0.02, with z along the axis of Vzz. These counts move charge from anions to cations, so they compare only between sites with like neighbours, and to about 0.03 electron. A positive imbalance makes Vzz more positive, but uneven p orbitals, which aren't counted, often outweigh it.", "At Ge1, Ge2, Ge3, Ge4, Ge5 and Ge6, a coarser mesh of k-points may change the gradient by up to a quarter, or by 0.04 × 10²¹ V/m² where it is small.", "Where the asymmetry is near 1, Vzz's sign and axis say little.", "The remaining notes are on the crystal's structure and ground state.", "Another structure of this formula, one from the Materials Project in space group C2/m, lies 63 meV per atom below the crystal.", "Spin–orbit coupling takes the ground state's density of states at the Fermi level from 0.58 to 1.25 per eV per atom. So large a change may come from a sharp peak, and is then unreliable."]}, "run_times": {"this_property": ["r²SCAN single point with electric field gradients, 2 runs (9 atoms): 50 s (1,404 k-points) and 1.9 min (2,520 k-points) on 16 vCPUs (AMD EPYC).", "r²SCAN single point (9 atoms, 560 k-points): 2.1 min on 4 vCPUs (AMD EPYC).", "Together these used 53 vCPU-minutes."]}}